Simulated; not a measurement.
{"formula": "FePd9Ga2", "space_group": "P4/mmm", "property": "magnetic ground state among collinear orders", "method": {"name": "r²SCAN", "program": "dft", "known_error": "On metals of V to Ni other than oxides and halides in our tests, it told rightly whether a magnet has a net moment or is an antiferromagnet in 82 of 96, made strong magnets' net moments 14% too large on average, and gave moments to 13 of 22 that have no magnetic order. Its competing phases and elements may have used any of our builds. Put on one zero, their energies agreed within 0.13 meV per atom in nine of ten, but about one magnetic run in fifty ended in another state."}, "notes": ["The moments are spins alone, and a site's is that within a sphere whose radius is about 0.4 of its atom's shortest bond.", "A label such as Pd1 counts that element's sites, in the structure's order.", "r²SCAN puts the magnetic metals Cr, Fe and Co too low in energy beside many of their compounds, so one that has been made can seem unstable, most of all where that element is among its competing phases.", "Plain r²SCAN's moments in the antiferromagnetic metals that we tested were about right where the measured ones are large, but 1 to 2 μB too high where those are about 2 μB or less. Plain r²SCAN also gives moments, small or large, to many metals that have no magnetic order."], "caution": "Some of these results are doubtful; see the notes after them.", "values": {"magnetic_order": "antiferromagnetic", "kind_of_order_is_decided_in_this_method": false, "net_moment_μB_per_formula_unit": 0.0, "site_moments_μB": {"Fe": [3.58, -3.58], "Pd1": [0.3, -0.3], "Pd3": [0.06, -0.06], "Pd4": [0.22, -0.22]}, "list_of_orders": [{"order": "parallel spins", "energy_meV_per_magnetic_atom": 0}, {"order": "the ground state's order (spins opposed in none of the Fe–Fe pairs at 3.89 Å and all at 11.54 Å)", "energy_meV_per_magnetic_atom": 1.7}, {"order": "spins opposed in 1/4 of the Fe–Fe pairs at 3.89 Å and none at 11.54 Å", "energy_meV_per_magnetic_atom": 43}, {"order": "spins opposed in half of the Fe–Fe pairs at 3.89 Å and none at 11.54 Å", "energy_meV_per_magnetic_atom": 49}, {"order": "spins opposed in all of the Fe–Fe pairs at 3.89 Å and all at 11.54 Å", "energy_meV_per_magnetic_atom": 71}]}, "structure": {"cell": {"a": 3.892, "c": 11.543}, "sites": [["Fe", "1a", 0, 0, 0], ["Pd", "1c", 0.5, 0.5, 0], ["Pd", "2e", 0, 0.5, 0.5], ["Pd", "2h", 0.5, 0.5, 0.332], ["Pd", "4i", 0, 0.5, 0.1641], ["Ga", "2g", 0, 0, 0.3345]], "relaxed_in": "r²SCAN", "starting_structure": "a calculated one, made by putting other elements into a structure from the Materials Project or the Crystallography Open Database and relaxing it with the learned potential PET-OMat"}, "ground_state": {"method": "r²SCAN", "program": "dft", "energy_above_hull_meV_per_atom": 44}, "notes_on_the_results": {"notes": ["By their coarse meshes of k-points, the list's energies can be several meV off.", "The magnetic order is undecided, since the lowest states are too close to rank with confidence. One of them has a net moment of 4.7 μB per formula unit, and the values are for another. Spins are parallel out to 11.01 Å, and opposed in all of the Fe–Fe pairs at 11.54 Å and in none at 11.68 Å. The spins form alternating (001) layers, 11.5 Å apart.", "This is the lowest state found from eight collinear starts. The list's distances and energies, per Fe, are from rougher runs with fewer k-points, on the structure relaxed from parallel spins. With the full k-points, and relaxed only where that promised a gain, this state lies 0.8 meV per Fe below parallel spins. Relaxing this order promised next to no gain, so its structure is the one to which the parallel start relaxed. The list leaves out further states, from +49 up."]}}